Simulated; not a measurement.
{"series": "RhO(Cp)* (Cp is cyclopentadienyl, C5H5), on the clean faces of conductors", "what_changes": "the face", "about": "These values are gathered from the members' own records, and the series may have further members that aren't given here. A pair of members is compared in the methods that have both. The methods disagree on it if two put it in opposite orders, each by more than any stated margin, and it's otherwise too close to tell if one is within that margin. Signs are counted likewise. A percentage is null where the mean size is within the margin. Agreement between methods doesn't show that they're right.", "quantities": [{"quantity": "the energy of Rh(solid) + 5 CH4(g) + H2O(g) → RhO(Cp)* + 8.5 H2(g), in eV", "methods_and_checks": ["Plane-wave PAW DFT. rev-vdW-DF2 made the structures and vibrations, from starts that learned potentials proposed, and r²SCAN+rVV10, optB88-vdW and RPBE are single points on those structures. optB88-vdW is close kin to rev-vdW-DF2, so their agreement shows little, and RPBE has no dispersion, so it binds large fragments too weakly. A star marks what is adsorbed. Each fragment is alone in its cell on a clean face, where a film that grows is crowded and rough. Energies are electronic, with no zero-point energy unless they say so. Against 9 binding energies of H, O and small molecules on Ru, Rh and Ir, derived from measurements, the mean absolute error was 0.33 eV (29% of the mean size) in rev-vdW-DF2, 0.49 (43%) in r²SCAN+rVV10, 0.33 (29%) in optB88-vdW and 0.29 (25%) in RPBE. In rev-vdW-DF2, all of them were too strong. RPBE's error is mostly that of NH₃ and two alkanes, which it binds too weakly or not at all. In rev-vdW-DF2, 7 differences between them of over 0.2 eV (0.61 on average) were 25% off, and 100% had the right sign. So rev-vdW-DF2 missed our pass mark (0.2 eV and 25%, with differences under 50% off and 85% right in sign). Trends between faces are barely tested. No measured case had a halogen, a precursor or a large ligand, or was on Mo or a compound. In all 26 whole reactions that were checked against tabulated enthalpies (of metal halides, carbonyls and RuO₄), all four methods put the way from the gaseous precursor to the film too far uphill, by a mean 1.6 to 1.9 eV a molecule (47% to 57% of the mean size). Their spread doesn't show this error, and how it's shared among the steps is unknown."], "members": [{"member": "Rh(100)", "rev-vdW-DF2": 4.6, "r²SCAN+rVV10": 5.02, "optB88-vdW": 4.61, "RPBE": 6.82}, {"member": "Rh(111)", "rev-vdW-DF2": 5.56, "r²SCAN+rVV10": 6.07, "optB88-vdW": 5.46, "RPBE": 7.18}, {"member": "Rh(211)", "note": "It is 0.36 eV higher in rev-vdW-DF2 in the lowest pose found with no bond past the usual limit.", "rev-vdW-DF2": 3.87, "r²SCAN+rVV10": 4.26, "optB88-vdW": 3.92, "RPBE": 6.04}], "agreement": {"margin": 0.05, "all methods but RPBE": {"on_each_member's_sign": {"agree": 3, "disagree": 0}, "on_each_pair's_order": {"agree": 3, "disagree": 0}}, "all methods": {"on_each_member's_sign": {"agree": 3, "disagree": 0}, "on_each_pair's_order": {"agree": 3, "disagree": 0}}, "r²SCAN+rVV10 against rev-vdW-DF2": {"on_each_member's_sign": {"agree": 3, "disagree": 0}, "on_each_pair's_order": {"agree": 3, "disagree": 0}, "mean_difference": 0.44, "mean_absolute_difference_as_percent_of_the_mean_size": 9.4, "mean_absolute_difference_in_changes_between_members_as_percent_of_their_mean_size": 7.1}, "optB88-vdW against rev-vdW-DF2": {"on_each_member's_sign": {"agree": 3, "disagree": 0}, "on_each_pair's_order": {"agree": 3, "disagree": 0}, "mean_difference": -0.0133, "mean_absolute_difference_as_percent_of_the_mean_size": 1.1, "mean_absolute_difference_in_changes_between_members_as_percent_of_their_mean_size": 8.9}, "RPBE against rev-vdW-DF2": {"on_each_member's_sign": {"agree": 3, "disagree": 0}, "on_each_pair's_order": {"agree": 3, "disagree": 0}, "mean_difference": 2.0, "mean_absolute_difference_as_percent_of_the_mean_size": 42.8, "mean_absolute_difference_in_changes_between_members_as_percent_of_their_mean_size": 35.5}}}]}